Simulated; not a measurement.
{"formula": "W3Se2S4", "space_group": "P3m1", "property": "lattice thermal conductivity", "of": {"temperature_K": 300}, "method": {"name": "harmonic phonons by finite displacements in r²SCAN+rVV10", "program": "Our DFT code for the forces and phonopy 4.13 for the interpolation, with our own scripts for the force constants and sums", "known_error": "In our tests of r²SCAN, 11 of 136 crystals with a measured structure had an imaginary mode, and in 7 crystals whose lowest mode was at 20i to 73i cm⁻¹, VASP's lay within 9 cm⁻¹ of it."}, "notes": ["The values leave out spin–orbit coupling.", "The remaining notes are on the crystal's structure and ground state.", "With spin–orbit coupling a gap in r²SCAN+rVV10 is usually too narrow, so it needn't be nearer the real one than the gap without."], "caution": "Some of these results are doubtful; see the notes after them.", "structure": {"cell": {"a": 3.21, "c": 19.662}, "sites": [["W", "1a", 0, 0, 0], ["W", "1a", 0, 0, 0.3569], ["W", "1b", "1/3", "2/3", 0.6729], ["Se", "1b", "1/3", "2/3", 0.0864], ["Se", "1b", "1/3", "2/3", 0.9136], ["S", "1a", 0, 0, 0.5941], ["S", "1a", 0, 0, 0.7517], ["S", "1b", "1/3", "2/3", 0.2781], ["S", "1b", "1/3", "2/3", 0.4357]], "relaxed_in": "r²SCAN+rVV10", "starting_structure": "a calculated one from the Alexandria database"}, "values": {"conductivity_W_per_m_K": null}, "ground_state": {"method": "r²SCAN+rVV10", "program": "our DFT code", "energy_above_hull_meV_per_atom": 20, "magnetic_order": "none"}, "notes_on_the_results": {"notes": ["No conductivity was calculated, since the Boltzmann equation needs every phonon to be real.", "There are imaginary modes at 1 of the 8 wavevectors that were calculated. The lowest calculated mode is 9i cm⁻¹ at A. It has 66% of its kinetic energy on W, 19% on Se and 15% on S, and moves the atoms mostly perpendicular to c. So the crystal would probably distort at 0 K, unless zero-point motion prevents it. Heat can make such a structure stable, which harmonic phonons can't show.", "The remaining notes are on the crystal's structure and ground state.", "At its size, the gap in r²SCAN+rVV10 is typically 20 to 40% too narrow, by our tests, and can be under half the real one."]}, "run_times": {"this_property": ["Our DFT code, r²SCAN+rVV10 single point (9 atoms, 216 k-points): 22 s on 4 vCPUs (AMD EPYC).", "Our DFT code, r²SCAN+rVV10 single point, 106 runs: from 14 s (9 atoms, 216 k-points) to 93 s (54 atoms, 36 k-points) on 16 vCPUs, summing to 72 min.", "Our DFT code, r²SCAN DFPT permittivity and Born charges with their ground state (9 atoms, 200 k-points, further k-points of its own for the field's response): 30 s on 16 vCPUs (AMD EPYC).", "phonopy, phonon spectrum and thermal properties from given force constants (9 atoms): 3 s on 4 vCPUs (AMD EPYC).", "phonopy, phonon density of states from given force constants (9 atoms): 3 s on 4 vCPUs (AMD EPYC).", "Together these used 19 vCPU-hours."]}}